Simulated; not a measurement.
{"material": "amorphous Ge₃₈Si₁₆S₂₉.₄Te₁₆.₆", "family": "chalcogenide glasses", "design": {"Ge": 38, "As": 0, "Sb": 0, "Si": 16, "Ga": 0, "chalcogens": {"S": 64, "Te": 36}}, "nominal_atomic_percent": {"Ge": 38, "Si": 16, "S": 29.44, "Te": 16.56}, "method": "A learned potential (a NEP fitted to r²SCAN-D3) cooled 16 melts of about 400 atoms from 1400 K at 0.5 K/ps in LAMMPS. The melts were cooled under 0.1 GPa, which was then released. The densities and neighbours are the potential's, at 300 K, over the 16 that stayed amorphous. The mean coordination counts an atom's neighbours, which lie within 1.18 times the sum of the covalent radii. The neighbours are counted in the same way. The rest are means over small cells, which the potential quenched faster. r²SCAN-D3 in the DFT code relaxed the atoms without spin, in a cell whose volume the potential had set, and HSE06 was run on the result. A gap lies between a cell's highest filled and lowest empty levels at Γ. The gap without tail states leaves about four orbitals per hundred atoms out of each band. The formation energy is from the elements' crystals, with no correction. The quench is many orders of magnitude faster than any real melt's, and the glass has no hydrogen or pores, so a deposited film may be denser or lighter. This composition may crystallise or unmix when it is really melted. In tests r²SCAN-D3 lowered the potential's resting cells by 20 to 75 meV/atom, so the potential's structures are approximate.", "check_against_measurements": {"summary": "This method's density was compared with 44 bulk chalcogenide glasses. It was 5% low on average and 12% low at worst, and a change between any two was off by 4.4% (root mean square). Between like glasses of one series it did no better than keeping the volume of an atom constant. The error follows the composition, for a reason that is unchecked. Ge–As–Se glasses with at most 25% Ge and at least 60% Se were 6 to 10% too light and GeS₂ 12%, while selenides with 33 to 40% Ge were within 2%, glasses with Ga within about 3%, and tellurides 0 to 5% too light. The number density is the same quantity over the known mean mass, so it has the same errors. No deposited film was compared, and nor was any gap, formation energy or coordination number.", "properties": {"density": {"bar": "met", "least_change_taken_as_resolved": "13%"}, "number density": {"bar": "met", "least_change_taken_as_resolved": "13%"}}}, "density_g_per_cm3": {"mean": 3.625, "standard_error": 0.015}, "atoms_per_nm3": {"mean": 34.84, "standard_error": 0.148}, "mean_coordination": {"mean": 3.092, "standard_error": 0.003}, "formation_energy_ev_per_atom": {"mean": -0.133, "standard_error": 0.006}, "r2scan_gap_ev": {"mean": 0.546, "standard_error": 0.084}, "r2scan_gap_without_tail_states_ev": {"mean": 1.29, "standard_error": 0.036}, "hse06_gap_ev": {"mean": 0.812, "standard_error": 0.098}, "hse06_gap_without_tail_states_ev": {"mean": 1.649, "standard_error": 0.041}, "each_glass_density_g_per_cm3": [3.6, 3.499, 3.61, 3.712, 3.581, 3.62, 3.637, 3.738, 3.723, 3.646, 3.577, 3.615, 3.616, 3.577, 3.659, 3.592], "neighbours": {"Ge": {"Ge": {"number": 2.307, "distance_angstrom": 2.506}, "Si": {"number": 0.227, "distance_angstrom": 2.418}, "S": {"number": 0.366, "distance_angstrom": 2.345}, "Te": {"number": 0.894, "distance_angstrom": 2.709}}, "Si": {"Ge": {"number": 0.54, "distance_angstrom": 2.418}, "Si": {"number": 0.227, "distance_angstrom": 2.405}, "S": {"number": 2.882, "distance_angstrom": 2.14}, "Te": {"number": 0.392, "distance_angstrom": 2.548}}, "S": {"Ge": {"number": 0.473, "distance_angstrom": 2.345}, "Si": {"number": 1.566, "distance_angstrom": 2.14}}, "Te": {"Ge": {"number": 2.05, "distance_angstrom": 2.709}, "Si": {"number": 0.378, "distance_angstrom": 2.548}, "Te": {"number": 0.009, "distance_angstrom": 2.94}}}, "small_cells": {"asked": 6, "relaxed": 6, "with_hse06": 6, "whose_relaxation_ended_early": 0, "with_crystalline_order": 0}, "run_times": ["a learned potential's quench at 0.5 K/ps in LAMMPS, 4 melts to a run, 4 runs (399 to 401 atoms): 5,404 to 6,785 s each on 4 vCPUs (AMD EPYC).", "a learned potential's quench of 6 small cells in LAMMPS (79 atoms): 257 s on 4 vCPUs (AMD EPYC).", "r²SCAN-D3 relaxation, 6 runs (79 to 82 atoms): 77 to 133 s each on 16 vCPUs (AMD EPYC, Intel Xeon).", "r²SCAN-D3 single point, 6 runs (79 to 82 atoms): 7 to 10 s each on 16 vCPUs (AMD EPYC, Intel Xeon).", "HSE06 single point, 6 runs (79 to 82 atoms): 18 to 33 s each on 16 vCPUs (AMD EPYC, Intel Xeon)."]}